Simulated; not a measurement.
{"property": "hyperfine couplings of a paramagnetic defect, as ESR and ENDOR would see them", "host": "orthorhombic Si₂N₂O", "formula": "Si2N2O", "defect": "Mn on a site of Si", "symbol": "Mn_Si", "charge": -1, "spin_S": "2", "method": "Every coupling is calculated by DFT, and not measured, in the plane-wave PAW program VASP 6.6.1 (a patched build), with the tensors as in Szász, Hornos, Marsman and Gali (Phys. Rev. B 88, 075202). Each is under its method's name: the screened hybrid HSE06; DD-PBE0, an unscreened hybrid with a share of 1/ε∞ = 0.311 of exact exchange (with ε∞ from r²SCAN in our DFT code); the meta-GGA r²SCAN; or the GGA PBEsol. With less exact exchange a trapped carrier tends to spread further. The cell has 160 sites, on r²SCAN's lattice from our DFT code, with the Γ point alone, a cutoff of 400 eV and the PAW files Mn_pv, N, O and Si_GW. The starting structure and the spin came from an earlier search over sites, shapes and spins, in r²SCAN and HSE06 in our DFT code. HSE06 relaxed it at that spin, aiming at forces under 0.05 eV/Å. Each method was then made self-consistent at that one structure and spin, from HSE06's orbitals. The contact term includes VASP's perturbative term for the core's polarisation at Mn, N and O, which VASP finds with a GGA's potential in every method. It leaves out the frozen core's polarisation at Si. No zero-field splitting is given, since this method can't give one for spins on heavier atoms or on separate anions. The calculation is scalar-relativistic, with no spin–orbit coupling, and so has no g shift and no orbital term. It has no vibrations either. Nuclear spins, moments and abundances are from EasySpin's table, after Stone (IAEA INDC(NDS)-0658 and 0650).", "lab_check": "For transition-metal guests' own nuclei, the method missed its check against 28 measured couplings: HSE06's median error in a coupling's size was 39%, with 8 within 30%. DD-PBE0's was 39%, r²SCAN's 51% and PBEsol's 48%. Even the 16 d³ and d⁵ ions of V to Fe, which have little orbital moment, were all too small in size in HSE06, by 30 to 57%. The 5 d⁷ and d⁸ ions of Co, Ni and Cu, whose orbital term is left out, were all too large, by 15 to 216%. For nuclei other than transition-metal guests' own, the method passed its check against 73 measured couplings of 45 centres: HSE06's median error in a coupling's size was 7%, with 65 within 30%. DD-PBE0's was 7%, r²SCAN's 10% and PBEsol's 19%. HSE06's median error in 16 measured quadrupole couplings' sizes was 8%, and 58 of 71 centres had the point group of their source's model. Signs weren't checked, and many of the measured values were read from abstracts or from others' tables. Another 8 measured centres have no finished calculation.", "known_error": "In tests in HSE06 on a few centres, the largest coupling of the atom with the most spin changed by up to 7% in a cell twice as large (5 centres, in SiC, AlN, Si₃N₄ and HfO₂), by up to 3% with a higher cutoff and finer grids (9 centres), and by under 1% when relaxed further (10). In the first two of those tests, weaker couplings changed by up to 11% and 6%. All of those were at the Γ point. For five more centres in smaller cells of InGaZnO₄, In₂O₃ and ZnO, three of them at a mean-value point, the higher cutoff and finer grids changed none by over 4%. In narrower gaps the spin reaches further, and the errors are larger: for Se⁺ in Si, in PBEsol, 512 sites on a mesh changed the nearest Si's coupling by about 20%, and a weaker one by over a factor of two. Each PAW file was tested on a few small radicals or free ions, against all-electron X2C in PySCF in the same functional, with the coupling's operator by our own code. Each isotope below has VASP's error in a for the worst test with s-like spin, and for the worst with pure p or d spin, whose a comes from polarisation alone, where there was such a test. Those errors are percentages of the all-electron HSE06 value, and a positive one lies on the side away from zero. With p or d spin, much of r²SCAN's and PBEsol's difference from HSE06 in a is this error in the core's treatment, so b and the atoms' spins compare the functionals more fairly. The field gradients weren't tested in that way. Quadrupole couplings of B, Zn, Ga, Ge and In may be somewhat off. Searching 47 defects again, with three times the random moves, found a state that was over 0.1 eV lower at 5 of their 154 stable charges (3%), all in oxides.", "definitions": "Couplings are for H = S·A·I, with the state's whole spin S, and include the sign of the isotope's magnetic moment. The isotropic part a is the contact term. The axial part b is half of the dipolar principal value of largest size, so an axial tensor has a + 2b along its axis and a − b across it. At g = 2, 28.0 MHz splits a line by 1 mT. Vzz is the electric field gradient's principal value of largest size, and η is |Vxx − Vyy|/|Vzz|. In the methods other than HSE06, b and Vzz are from the principal values whose axes lie nearest to HSE06's. An atom's spin is the net spin, in electrons, of all the space that is nearer to it than to any other atom, so a vacancy's is shared among its neighbours. The parts by angular momentum are those within its PAW sphere, which misses much of a diffuse orbital and can take in some of a neighbour's. Places are in Å from the defect's middle. They and the axes are in the Cartesian frame of the primitive cell below. A small v is a vacancy.", "notes": ["Spin lies in the d shell of Mn. Except in high-spin d⁵ and octahedral d³, the missing orbital term can change its couplings by up to a factor of three, or even their sign."], "structure_in_HSE06": {"in_words": "One Mn lies on a 4-fold site of Si, with 1 O at 1.81 Å and 3 N at 1.87 to 1.96 Å.", "atoms_as_element_x_y_z_spin": ["Mn 0.00 0.00 0.00 3.68", "O 1.62 0.44 0.67 0.08", "N -0.64 -0.23 -1.74 0.02", "N -0.43 -1.70 0.80 0.04", "N -1.22 1.30 0.84 0.07"]}, "spin_on_all_atoms_by_element": {"HSE06": {"Mn": 3.68, "N": 0.15, "O": 0.09, "Si": 0.07}, "DD-PBE0": {"Mn": 3.71, "N": 0.13, "O": 0.09, "Si": 0.07}, "r²SCAN": {"Mn": 3.61, "N": 0.19, "O": 0.11, "Si": 0.09}, "PBEsol": {"Mn": 3.48, "N": 0.28, "O": 0.13, "Si": 0.11}}, "isotopes": {"⁵⁵Mn": {"I": "5/2", "γ/2π_MHz/T": 10.529, "Q_barn": 0.33, "natural_abundance_percent": 100.0, "tests_on_radicals": {"with pure d spin": {"all_electron_a_in_HSE06_MHz": -291, "VASP's_error_percent": {"HSE06": -9, "r²SCAN": 13, "PBEsol": 0}}}}, "²⁹Si": {"I": "1/2", "γ/2π_MHz/T": -8.465, "natural_abundance_percent": 4.6832, "tests_on_radicals": {"with s-like spin": {"all_electron_a_in_HSE06_MHz": -416, "VASP's_error_percent": {"HSE06": 1, "r²SCAN": -5, "PBEsol": 2}}, "with pure p spin": {"all_electron_a_in_HSE06_MHz": -145, "VASP's_error_percent": {"HSE06": 3, "r²SCAN": -15, "PBEsol": 8}}, "VASP's_error_in_b_in_HSE06_percent": -1}}, "¹⁷O": {"I": "5/2", "γ/2π_MHz/T": -5.774, "Q_barn": -0.0256, "natural_abundance_percent": 0.038, "tests_on_radicals": {"with s-like spin": {"all_electron_a_in_HSE06_MHz": -275, "VASP's_error_percent": {"HSE06": 3, "r²SCAN": 15, "PBEsol": 6}}, "with pure p spin": {"all_electron_a_in_HSE06_MHz": -58.8, "VASP's_error_percent": {"HSE06": 5, "r²SCAN": 69, "PBEsol": 19}}, "VASP's_error_in_b_in_HSE06_percent": 2}}, "¹⁴N": {"I": "1", "γ/2π_MHz/T": 3.078, "Q_barn": 0.02044, "natural_abundance_percent": 99.632, "tests_on_radicals": {"with s-like spin": {"all_electron_a_in_HSE06_MHz": 127, "VASP's_error_percent": {"HSE06": 2, "r²SCAN": 13, "PBEsol": 5}}, "with pure p spin": {"all_electron_a_in_HSE06_MHz": 26.2, "VASP's_error_percent": {"HSE06": 6, "r²SCAN": 67, "PBEsol": 22}}, "VASP's_error_in_b_in_HSE06_percent": 3}}}, "about_the_shells": "No symmetry was imposed on the runs. The approximate point group has those of the crystal's operations that keep the nearby atoms within 0.07 Å (0.2 Å in a flexible network, if its bonds match), and the main spins and their couplings within 15%, in HSE06 or on a mesh if one was run. Spins and tensors are averaged over it, since the supercell and its k-point often have less symmetry than the defect. Where they split like nuclei by more than that, the group found is too low. A shell is the nuclei of one element that lie about as far from the defect's middle and whose principal values match within about 5% of the largest, by symmetry or by chance. Its values are their mean, and its place, neighbours and axis are those of one of them. Only the defect's own atoms, those with the most spin and the most strongly coupled are given, and none that lies nearly as close to the defect's image in the next cell. The values are for one frozen structure, whose spin can be gathered on fewer atoms than ESR finds. A real centre that hops or tunnels between like distortions shows their average, and one on another of the host's sites may differ.", "approximate_point_group": "C1", "shells": [{"nucleus": "⁵⁵Mn", "count": 1, "role": "the defect's own and the one with the most spin in HSE06", "place_Å": "0.00 0.00 0.00", "neighbours": "1 O at 1.81 Å and 3 N at 1.87 to 1.96 Å", "spin_on_each_atom": {"HSE06": 3.683, "DD-PBE0": 3.71, "r²SCAN": 3.611, "PBEsol": 3.479}, "spin_in_its_sphere_in_HSE06": {"s": 0.021, "p": 0.058, "d": 3.541}, "isotropic_a_MHz": {"HSE06": -110, "DD-PBE0": -116, "r²SCAN": -84.8, "PBEsol": -90.9}, "core's_part_of_a_in_HSE06_MHz": -228, "axial_b_MHz": {"HSE06": -23.5, "DD-PBE0": -24.1, "r²SCAN": -22.5, "PBEsol": -21.4}, "principal_values_in_HSE06_MHz": [-157, -108, -65.2], "quadrupole_coupling_eQVzz/h_MHz": {"HSE06": -33.0, "DD-PBE0": -35.2, "r²SCAN": -29.3, "PBEsol": -26.6}, "η_in_HSE06": 0.83}, {"nucleus": "²⁹Si", "count": 1, "place_Å": "-1.50 1.06 -2.39", "from_the_nearest_atom_with_the_most_spin_Å": 3.01, "neighbours": "1 O at 1.62 Å and 3 N at 1.68 to 1.74 Å", "spin_on_each_atom": {"HSE06": 0.011, "DD-PBE0": 0.011, "r²SCAN": 0.013, "PBEsol": 0.016}, "spin_in_its_sphere_in_HSE06": {"s": 0.003, "p": 0.006, "d": 0.002}, "isotropic_a_MHz": {"HSE06": -6.96, "DD-PBE0": -6.67, "r²SCAN": -8.12, "PBEsol": -8.92}, "axial_b_MHz": {"HSE06": -0.72, "DD-PBE0": -0.72, "r²SCAN": -0.72, "PBEsol": -0.74}, "principal_values_in_HSE06_MHz": [-8.39, -6.49, -5.98], "axis_of_b_in_HSE06": "0.54 -0.54 0.64"}, {"nucleus": "²⁹Si", "count": 1, "place_Å": "-0.20 -1.72 -2.40", "from_the_nearest_atom_with_the_most_spin_Å": 2.96, "neighbours": "1 O at 1.63 Å and 3 N at 1.68 to 1.73 Å", "spin_on_each_atom": {"HSE06": 0.01, "DD-PBE0": 0.009, "r²SCAN": 0.011, "PBEsol": 0.014}, "spin_in_its_sphere_in_HSE06": {"s": 0.002, "p": 0.004, "d": 0.002}, "isotropic_a_MHz": {"HSE06": -4.86, "DD-PBE0": -4.7, "r²SCAN": -5.53, "PBEsol": -5.99}, "axial_b_MHz": {"HSE06": -0.65, "DD-PBE0": -0.65, "r²SCAN": -0.64, "PBEsol": -0.63}, "principal_values_in_HSE06_MHz": [-6.15, -4.47, -3.95], "axis_of_b_in_HSE06": "-0.08 0.70 0.71"}, {"nucleus": "²⁹Si", "count": 1, "place_Å": "-1.51 2.74 0.05", "from_the_nearest_atom_with_the_most_spin_Å": 3.13, "neighbours": "1 O at 1.64 Å and 3 N at 1.67 to 1.74 Å", "spin_on_each_atom": {"HSE06": 0.013, "DD-PBE0": 0.013, "r²SCAN": 0.015, "PBEsol": 0.018}, "spin_in_its_sphere_in_HSE06": {"s": 0.002, "p": 0.004, "d": 0.004}, "isotropic_a_MHz": {"HSE06": -4.72, "DD-PBE0": -4.47, "r²SCAN": -5.54, "PBEsol": -6.25}, "axial_b_MHz": {"HSE06": -0.53, "DD-PBE0": -0.53, "r²SCAN": -0.53, "PBEsol": -0.54}, "principal_values_in_HSE06_MHz": [-5.79, -4.43, -3.95], "axis_of_b_in_HSE06": "-0.33 0.91 -0.25"}, {"nucleus": "²⁹Si", "count": 1, "place_Å": "-1.43 -2.82 0.05", "from_the_nearest_atom_with_the_most_spin_Å": 3.16, "neighbours": "1 O at 1.64 Å and 3 N at 1.68 to 1.74 Å", "spin_on_each_atom": {"HSE06": 0.01, "DD-PBE0": 0.009, "r²SCAN": 0.011, "PBEsol": 0.014}, "spin_in_its_sphere_in_HSE06": {"s": 0.002, "p": 0.004, "d": 0.003}, "isotropic_a_MHz": {"HSE06": -4.28, "DD-PBE0": -4.09, "r²SCAN": -4.99, "PBEsol": -5.58}, "axial_b_MHz": {"HSE06": -0.59, "DD-PBE0": -0.59, "r²SCAN": -0.59, "PBEsol": -0.58}, "principal_values_in_HSE06_MHz": [-5.45, -3.79, -3.58], "axis_of_b_in_HSE06": "0.56 0.82 0.13"}, {"nucleus": "¹⁷O", "count": 1, "place_Å": "1.62 0.44 0.67", "from_the_nearest_atom_with_the_most_spin_Å": 1.81, "neighbours": "1 Si at 1.60 Å and 1 Mn at 1.81 Å", "spin_on_each_atom": {"HSE06": 0.077, "DD-PBE0": 0.072, "r²SCAN": 0.087, "PBEsol": 0.108}, "spin_in_its_sphere_in_HSE06": {"s": 0.001, "p": 0.038}, "isotropic_a_MHz": {"HSE06": -1.82, "DD-PBE0": -1.81, "r²SCAN": -3.93, "PBEsol": -1.15}, "core's_part_of_a_in_HSE06_MHz": 1.9, "axial_b_MHz": {"HSE06": 2.6, "DD-PBE0": 2.56, "r²SCAN": 2.72, "PBEsol": 2.7}, "principal_values_in_HSE06_MHz": [-5.41, -3.43, 3.39], "axis_of_b_in_HSE06": "0.84 0.33 -0.43", "quadrupole_coupling_eQVzz/h_MHz": {"HSE06": -3.51, "DD-PBE0": -3.54, "r²SCAN": -3.3, "PBEsol": -3.23}, "η_in_HSE06": 0.32}, {"nucleus": "²⁹Si", "count": 1, "place_Å": "-0.14 -1.71 2.46", "from_the_nearest_atom_with_the_most_spin_Å": 3.0, "neighbours": "1 O at 1.64 Å and 3 N at 1.68 to 1.74 Å", "spin_on_each_atom": {"HSE06": 0.009, "DD-PBE0": 0.009, "r²SCAN": 0.011, "PBEsol": 0.015}, "spin_in_its_sphere_in_HSE06": {"s": 0.002, "p": 0.003, "d": 0.002}, "isotropic_a_MHz": {"HSE06": -3.79, "DD-PBE0": -3.62, "r²SCAN": -4.47, "PBEsol": -5.1}, "axial_b_MHz": {"HSE06": -0.6, "DD-PBE0": -0.61, "r²SCAN": -0.58, "PBEsol": -0.57}, "principal_values_in_HSE06_MHz": [-4.99, -3.31, -3.06], "axis_of_b_in_HSE06": "0.04 -0.52 0.86"}, {"nucleus": "¹⁴N", "count": 1, "place_Å": "-1.22 1.30 0.84", "from_the_nearest_atom_with_the_most_spin_Å": 1.96, "neighbours": "2 Si at 1.67 Å and 1 Mn at 1.96 Å", "spin_on_each_atom": {"HSE06": 0.074, "DD-PBE0": 0.07, "r²SCAN": 0.087, "PBEsol": 0.104}, "spin_in_its_sphere_in_HSE06": {"s": 0.005, "p": 0.028}, "isotropic_a_MHz": {"HSE06": 3.66, "DD-PBE0": 3.61, "r²SCAN": 4.81, "PBEsol": 3.81}, "core's_part_of_a_in_HSE06_MHz": -0.54, "axial_b_MHz": {"HSE06": 0.54, "DD-PBE0": 0.53, "r²SCAN": 0.6, "PBEsol": 0.58}, "principal_values_in_HSE06_MHz": [4.74, 3.58, 2.66], "quadrupole_coupling_eQVzz/h_MHz": {"HSE06": -1.45, "DD-PBE0": -1.46, "r²SCAN": -1.35, "PBEsol": -1.3}, "η_in_HSE06": 0.52}], "agreement_between_methods": {"about": "Each is against HSE06. The overlap is 1 − Σ|s − s′|/Σ(|s| + |s′|) over all atoms, and is 1 where their spins are the same. The counts and the mean are over the shells above that have a principal value of 5 MHz or more in HSE06, and the mean is of the changes' sizes, in the principal value whose axis lies nearest to that of HSE06's largest.", "DD-PBE0": {"overlap_of_the_atoms'_spins": 0.99, "shells_with_the_same_sign_of_a": "6 of 6", "same_strongest_shell": true, "mean_change_in_the_largest_principal_value_percent": 3}, "r²SCAN": {"overlap_of_the_atoms'_spins": 0.98, "shells_with_the_same_sign_of_a": "6 of 6", "same_strongest_shell": true, "mean_change_in_the_largest_principal_value_percent": 19}, "PBEsol": {"overlap_of_the_atoms'_spins": 0.95, "shells_with_the_same_sign_of_a": "6 of 6", "same_strongest_shell": true, "mean_change_in_the_largest_principal_value_percent": 20}}, "host_crystal": {"space_group": "Cmc2_1", "primitive_cell_Å": ["0.0000 0.0000 4.8559", "4.4423 2.7505 0.0000", "-4.4423 2.7505 0.0000"], "supercell_matrix": [[-2, 2, 1], [-2, -2, -1], [0, -2, 1]], "nearest_image_Å": 13.5}, "run_times": ["a rough start in PBEsol or PBEsol+U, an HSE06 relaxation, and the couplings in HSE06 and then in the three other methods, in VASP (160 atoms): 3,902 s on 16 vCPUs (AMD EPYC)."]}